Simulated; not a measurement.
{"formula": "Hg(HF)2(AsF6)2", "space_group": "P-1", "property": "spin–orbit splittings at the band edges", "method": {"name": "r²SCAN with spin–orbit coupling", "program": "dft", "known_error": "In our tests on 11 semiconductors with no atom heavier than tellurium, r²SCAN's split-off energies were typically 5% under the measured ones (in Carrier and Wei, arXiv:cond-mat/0403409), while its gaps are usually too narrow, and its spin splittings have had only one test against measurement (Sakano et al., arXiv:1205.3005)."}, "notes": ["The bands, and so the gap, were made self-consistent with spin–orbit coupling, with no atom moved.", "The crystal has an inversion, which with time reversal keeps every level twofold, so no band's spins are split.", "Coordinates of k are in the reciprocal axes of the conventional cell.", "The remaining notes are on the crystal's structure and ground state.", "The gap of a halide in r²SCAN+rVV10 is typically 25 to 35% too narrow, by our tests.", "With spin–orbit coupling a gap in r²SCAN+rVV10 is usually too narrow, so it needn't be nearer the real one than the gap without."], "caution": "The crystal's structure or ground state is in some doubt; see the notes after the results.", "structure": {"cell": {"a": 4.847, "b": 6.944, "c": 7.449, "alpha": 93.14, "beta": 77.3, "gamma": 77.71}, "sites": [["Hg", "1a", 0, 0, 0], ["As", "2i", 0.3791, 0.3098, 0.258], ["H", "2i", 0.0706, 0.3502, 0.8153], ["F", "2i", 0.0821, 0.4265, 0.1706], ["F", "2i", 0.178, 0.2169, 0.8141], ["F", "2i", 0.1601, 0.3041, 0.4682], ["F", "2i", 0.3128, 0.0793, 0.1813], ["F", "2i", 0.3145, 0.8251, 0.6822], ["F", "2i", 0.3961, 0.7048, 0.9678], ["F", "2i", 0.4471, 0.5328, 0.3147]], "relaxed_in": "r²SCAN+rVV10", "starting_structure": "a measured one from the Crystallography Open Database"}, "values": {"r²SCAN_gap_without_the_coupling_eV": 4.49, "r²SCAN_gap_with_the_coupling_eV": 4.36, "valence_top_at": "near k = (−0.13, 0.29, 0.08)", "conduction_bottom_at": "Γ", "valence_spin_splitting_meV": 0, "valence_spin_splitting_coefficient_α_eV_Å": 0, "conduction_spin_splitting_meV": 0, "conduction_spin_splitting_coefficient_α_eV_Å": 0}, "ground_state": {"method": "r²SCAN+rVV10", "program": "dft", "energy_above_hull_meV_per_atom": 1, "magnetic_order": "none"}, "notes_on_the_results": {"notes": ["Without the coupling, neither edge is a threefold level that lies clear of the other bands, so no split-off energy is given.", "The remaining notes are on the crystal's structure and ground state.", "The crystal's relaxation moved far from the starting structure.", "Its volume ends 6% smaller than in the measured structure from which it began. The calculation leaves out thermal and zero-point expansion."]}, "run_times": {"this_property": ["r²SCAN single point (19 atoms, 45 k-points): 13 s on 4 vCPUs (Intel Xeon).", "r²SCAN single point (19 atoms, 192 k-points): 65 s on 16 vCPUs (Intel Xeon).", "r²SCAN single point with band energies, 2 runs (19 atoms, 45 k-points): 6 s (bands at 170 k-points) and 7 s (bands at 22 k-points) on 16 vCPUs.", "r²SCAN+SOC single point with band energies (19 atoms, 45 k-points, with a search for the band edges over many further k-points): 20 s on 16 vCPUs (Intel Xeon).", "Together these used 27 vCPU-minutes."]}}